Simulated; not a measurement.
{"formula": "Pd6Cu5Ge", "space_group": "Cmmm", "property": "optical response and colour of a metal", "method": {"name": "r²SCAN", "program": "dft", "known_error": "In our tests on 21 metals, its reflectance near 633 nm missed the measured one by 4 percentage points in the median, but by 19 to 28 in copper, TiN and AuAl₂, and in an earlier test by 38 in VN."}, "notes": ["The spectrum is that of independent particles, without local fields or spin–orbit coupling. The free electrons' damping isn't calculated, but taken as 0.1 eV. The transitions between bands are smeared by 0.1 eV, and their lifetimes, which would smooth peaks and dips, are left out.", "A reflectance is a flat surface's at normal incidence, and the colour is that of its mirror reflection in daylight. They and ε are means over polarisations. The film is free-standing and has that mean ε, and the sunlight is AM1.5G. The sphere is far smaller than the wavelength, and a value for a range is a mean over photon energy.", "r²SCAN puts the filled d bands of Cu too high, so any transitions from them begin too low, in a true metal by some tenths of an eV.", "The lowest plasmon is taken as the first energy at which ε₁ rises through zero with an ε₂ under 2, or under 5 if that zero is sharp."], "structure": {"cell": {"a": 4.243, "b": 12.709, "c": 5.953}, "sites": [["Pd", "4k", 0, 0, 0.2561], ["Pd", "8n", 0, 0.3373, 0.2511], ["Cu", "2b", 0.5, 0, 0], ["Cu", "4i", 0, 0.1688, 0], ["Cu", "4j", 0, 0.1736, 0.5], ["Ge", "2c", 0.5, 0, 0.5]], "relaxed_in": "r²SCAN", "starting_structure": "a calculated one from the Open Quantum Materials Database"}, "values": {"unscreened_plasma_energy_of_free_electrons_eV": 4.52, "least_unscreened_plasma_energy_over_polarisations_eV": 4.34, "polarisation_of_plasmon_and_onset": "along a", "lowest_plasmon_eV": null, "interband_onset_eV": null, "reflectance_percent": {"450 nm": 52, "550 nm": 60, "633 nm": 64, "650 nm": 65}, "permittivity_at_633_nm": {"ε1": -9.4, "ε2": 18}, "interband_ε2": {"0.5 eV": 52, "0.75 eV": 44, "1 eV": 38, "1.25 eV": 35, "1.5 eV": 28, "2 eV": 17, "3 eV": 10, "5 eV": 5.4}, "plasmonic_quality_−ε1/ε2_at_633_nm": 0.52, "colour_CIELAB": {"L*": 82, "a*": 1, "b*": 7, "C*": 7}, "sunlight_absorbed_by_an_opaque_piece_percent": 36, "daylight_through_a_10_nm_film_percent": 28, "width_of_hyperbolic_range_eV": 0.0, "absorption_of_a_small_sphere_in_water_um2_per_um3": {"400 to 700 nm": 20, "700 to 1350 nm": 4.5}, "mean_interband_ε2_from_800_to_2500_nm": 38}, "ground_state": {"method": "r²SCAN", "program": "dft", "energy_above_hull_meV_per_atom": 0, "magnetic_order": "none"}, "notes_on_the_results": {"notes": ["The free electrons' plasma energy is 4.52 eV (4.8 along a, 4.4 along b and 4.3 along c). The plasmon is given for light polarised along a, where the crystal conducts best. That polarisation's ε₁ first rises through zero at 4.82 eV, but with an ε₂ of 5.2 that is too damped to count as a plasmon. That polarisation has no plasmon up to 24 eV.", "For light polarised along a, the ε₂ of the transitions between bands is already over 1 at 0.3 eV, the lowest energy that is looked at, so no onset is given.", "The absorption of a small sphere of it in water has no strong, clear peak between 0.5 and 5 eV, but rises to 66 μm² per μm³ by 5 eV. The sphere's plasmon needs ε₁ near −3.5 and a small ε₂.", "From 6.18 eV to 6.52 eV, ε₁ is negative for one polarisation and positive for another, and that is the widest of several such stretches. But to count as hyperbolic it has to be larger in size than ε₂ in both, and no such range is 0.05 eV wide. Within that stretch it comes nearest at 6.32 eV, where ε is −0.23 + 4.7i along a, −0.32 + 4.8i along b and 0.16 + 4.6i along c."]}, "run_times": {"this_property": ["r²SCAN single point with independent-particle optics (12 atoms, 420 k-points, 210-point k-mesh for the optics, 192 bands, k·p interpolation between the k-points): 3.8 min on 4 vCPUs (AMD EPYC)."]}}